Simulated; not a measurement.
{"material": "amorphous La₀.₇Si₀.₃O₁N₀.₄₃ on GaN", "family": "amorphous insulators on GaN and silicon carbide", "design": {"channel": "GaN", "host": "La", "guest": "Si", "share": 0.3, "nitrogen": 0.3}, "what": "one periodic stack of amorphous La₀.₇Si₀.₃O₁N₀.₄₃ and GaN(0001), with two interfaces", "formula": "Ga120La31H18N141O50Si13", "method": "Quenched from the melt with the learned potential PET-MAD, and partly relaxed in r²SCAN with the channel's inner planes held. The barriers use this stack's line-up, HSE06 edges for the channel, and dielectric-dependent PBE0 edges for the vibrating glass. The channel is two mirrored halves, whose backs are capped with hydrogen and face each other across a gap.", "check_against_measurements": {"summary": "Barriers for holes were compared with 18 photoemission values from three groups, mostly of simple oxides on GaN. A change of insulator within one group's values was 0.63 eV off, against 1.03 eV for predicting no change, but among the metal oxides alone it was hardly better than predicting no change. Barriers for electrons failed the same check (1.6 eV off, no better than no change), and oxynitrides, the interface's own dipole and the other properties are unchecked.", "properties": {"barrier for holes": {"bar": "missed, with an error in a change of 0.63 eV, where 0.5 was allowed and predicting no change gives 1.03", "least_change_taken_as_resolved": "0.65 eV"}}, "failed": {"barrier for electrons": "an error in a change of 1.63 eV, against a bar of 0.50 and 1.60 for predicting no change"}}, "known_limit": "Against 12 measured cases on GaN and SiC, ten of this method's conduction edges were within about 0.8 eV, as often high as low. MgO's was about 3 eV too low, and that of an oxide of Al and Ti 1.5 eV too high. So a change in the barrier for electrons between insulators was no better than predicting none.", "caveats": ["By our own rule, a cell is partly crystallised if its cations' strongest Bragg peak is over half a perfect crystal's. Glassy ones have 0.15 to 0.4 of it, and some lie between.", "The hybrid's gaps of these glasses can miss those of real films by about 2 eV either way. Silica's is 9.9 eV against a measured 8.9 (Afanas'ev and Stesmans, 2000), and MgO's barriers on GaN are 2.3 eV for holes and 0.1 for electrons, against a measured 1.2 and 2.8 (Supardan and colleagues, 2019)."], "against_photoemission": "This very pair wasn't compared. In the check's La₂O₃ on GaN, the barrier for holes is 0.97 eV below one group's measured value. Nitrogen moves the valence edge, and this design may miss by another amount.", "quench_ps": 13.8, "partly_crystallised": false, "strongest_bragg_peak_of_the_cations": 0.203, "barriers_ev": {"electrons": 1.28, "holes": -0.344}, "r2scan_gap_at_one_k_point_ev": 1.158, "largest_force_left_ev_angstrom": 0.724, "structure_from_learned_potential": {"lattice_angstrom": [[9.567, 5.524, 0.0], [-9.567, 5.524, 0.0], [0.0, 0.0, 48.047]], "sites_fractional": [["Ga", 0.0184, 0.499, 0.5839], ["Ga", 0.169, 0.837, 0.5851], ["Ga", 0.9981, 0.0026, 0.5843], ["Ga", 0.1701, 0.3543, 0.5805], ["Ga", 0.3138, 0.6465, 0.5827], ["Ga", 0.3334, 0.1826, 0.5882], ["Ga", 0.5023, 0.5091, 0.584], ["Ga", 0.6642, 0.8301, 0.577], ["Ga", 0.5116, 0.9994, 0.5863], ["Ga", 0.671, 0.3318, 0.5856], ["Ga", 0.8352, 0.6588, 0.5865], ["Ga", 0.8359, 0.1702, 0.5816], ["N", 0.1671, 0.6746, 0.5691], ["N", 0.3408, 0.009, 0.5741], ["N", 0.1642, 0.1749, 0.5719], ["N", 0.3417, 0.5031, 0.567], ["N", 0.4908, 0.8223, 0.572], ["N", 0.5057, 0.3411, 0.5723], ["N", 0.6743, 0.6681, 0.5705], ["N", 0.8304, 0.9993, 0.5702], ["N", 0.667, 0.165, 0.5695], ["N", 0.8431, 0.4974, 0.5722], ["N", 0.9989, 0.8346, 0.5723], ["N", 0.9966, 0.3301, 0.5672], ["Ga", 0.166, 0.6678, 0.5291], ["Ga", 0.3347, 0.0021, 0.5318], ["Ga", 0.1674, 0.1678, 0.5305], ["Ga", 0.335, 0.5005, 0.5278], ["Ga", 0.4967, 0.8324, 0.5297], ["Ga", 0.5005, 0.3336, 0.5311], ["Ga", 0.6678, 0.6646, 0.5293], ["Ga", 0.8349, 0.0017, 0.5289], ["Ga", 0.6662, 0.1669, 0.5297], ["Ga", 0.8347, 0.4991, 0.5309], ["Ga", 0.9997, 0.8327, 0.5308], ["Ga", 0.9993, 0.3334, 0.528], ["N", 0.0, 0.5, 0.5166], ["N", 0.1667, 0.8333, 0.5166], ["N", 0.0, 0.0, 0.5166], ["N", 0.1667, 0.3333, 0.5166], ["N", 0.3333, 0.6667, 0.5166], ["N", 0.3333, 0.1667, 0.5166], ["N", 0.5, 0.5, 0.5166], ["N", 0.6667, 0.8333, 0.5166], ["N", 0.5, 0.0, 0.5166], ["N", 0.6667, 0.3333, 0.5166], ["N", 0.8333, 0.6667, 0.5166], ["N", 0.8333, 0.1667, 0.5166], ["Ga", 0.0, 0.5, 0.4759], ["Ga", 0.1667, 0.8333, 0.4759], ["Ga", 0.0, 0.0, 0.4759], ["Ga", 0.1667, 0.3333, 0.4759], ["Ga", 0.3333, 0.6667, 0.4759], ["Ga", 0.3333, 0.1667, 0.4759], ["Ga", 0.5, 0.5, 0.4759], ["Ga", 0.6667, 0.8333, 0.4759], ["Ga", 0.5, 0.0, 0.4759], ["Ga", 0.6667, 0.3333, 0.4759], ["Ga", 0.8333, 0.6667, 0.4759], ["Ga", 0.8333, 0.1667, 0.4759], ["N", 0.1667, 0.6667, 0.4625], ["N", 0.3333, 1.0, 0.4625], ["N", 0.1667, 0.1667, 0.4625], ["N", 0.3333, 0.5, 0.4625], ["N", 0.5, 0.8333, 0.4625], ["N", 0.5, 0.3333, 0.4625], ["N", 0.6667, 0.6667, 0.4625], ["N", 0.8333, 1.0, 0.4625], ["N", 0.6667, 0.1667, 0.4625], ["N", 0.8333, 0.5, 0.4625], ["N", 0.0, 0.8333, 0.4625], ["N", 1.0, 0.3333, 0.4625], ["Ga", 0.1667, 0.6667, 0.4218], ["Ga", 0.3333, 1.0, 0.4218], ["Ga", 0.1667, 0.1667, 0.4218], ["Ga", 0.3333, 0.5, 0.4218], ["Ga", 0.5, 0.8333, 0.4218], ["Ga", 0.5, 0.3333, 0.4218], ["Ga", 0.6667, 0.6667, 0.4218], ["Ga", 0.8333, 1.0, 0.4218], ["Ga", 0.6667, 0.1667, 0.4218], ["Ga", 0.8333, 0.5, 0.4218], ["Ga", 0.0, 0.8333, 0.4218], ["Ga", 1.0, 0.3333, 0.4218], ["N", 0.0, 0.5, 0.4085], ["N", 0.1667, 0.8333, 0.4085], ["N", 0.0, 0.0, 0.4085], ["N", 0.1667, 0.3333, 0.4085], ["N", 0.3333, 0.6667, 0.4085], ["N", 0.3333, 0.1667, 0.4085], ["N", 0.5, 0.5, 0.4085], ["N", 0.6667, 0.8333, 0.4085], ["N", 0.5, 0.0, 0.4085], ["N", 0.6667, 0.3333, 0.4085], ["N", 0.8333, 0.6667, 0.4085], ["N", 0.8333, 0.1667, 0.4085], ["Ga", 0.0, 0.5, 0.3677], ["Ga", 0.1667, 0.8333, 0.3677], ["Ga", 0.0, 0.0, 0.3677], ["Ga", 0.1667, 0.3333, 0.3677], ["Ga", 0.3333, 0.6667, 0.3677], ["Ga", 0.3333, 0.1667, 0.3677], ["Ga", 0.5, 0.5, 0.3677], ["Ga", 0.6667, 0.8333, 0.3677], ["Ga", 0.5, 0.0, 0.3677], ["Ga", 0.6667, 0.3333, 0.3677], ["Ga", 0.8333, 0.6667, 0.3677], ["Ga", 0.8333, 0.1667, 0.3677], ["N", 0.1667, 0.6667, 0.3544], ["N", 0.3333, 1.0, 0.3544], ["N", 0.1667, 0.1667, 0.3544], ["N", 0.3333, 0.5, 0.3544], ["N", 0.5, 0.8333, 0.3544], ["N", 0.5, 0.3333, 0.3544], ["N", 0.6667, 0.6667, 0.3544], ["N", 0.8333, 1.0, 0.3544], ["N", 0.6667, 0.1667, 0.3544], ["N", 0.8333, 0.5, 0.3544], ["N", 0.0, 0.8333, 0.3544], ["N", 1.0, 0.3333, 0.3544], ["H", 0.3333, 1.0, 0.3332], ["H", 0.1667, 0.1667, 0.3332], ["H", 0.3333, 0.5, 0.3332], ["H", 0.5, 0.8333, 0.3332], ["H", 0.6667, 0.6667, 0.3332], ["H", 0.6667, 0.1667, 0.3332], ["H", 0.8333, 0.5, 0.3332], ["H", 0.0, 0.8333, 0.3332], ["H", 1.0, 0.3333, 0.3332], ["Ga", 0.003, 0.5028, 0.9981], ["Ga", 0.1671, 0.8366, 0.9996], ["Ga", 0.9986, 0.0039, 0.9952], ["Ga", 0.1729, 0.3349, 0.9988], ["Ga", 0.3324, 0.664, 0.0102], ["Ga", 0.334, 0.1687, 0.9988], ["Ga", 0.5053, 0.5033, 0.0014], ["Ga", 0.6697, 0.8331, 0.0014], ["Ga", 0.4966, 0.9992, 0.0024], ["Ga", 0.6665, 0.3312, 0.0015], ["Ga", 0.8368, 0.6688, 0.0008], ["Ga", 0.8274, 0.1619, 0.9981], ["N", 0.1667, 0.6689, 0.0141], ["N", 0.3323, 0.0025, 0.0135], ["N", 0.1669, 0.1665, 0.0123], ["N", 0.3378, 0.4997, 0.0146], ["N", 0.5011, 0.8331, 0.0138], ["N", 0.5001, 0.3344, 0.0132], ["N", 0.669, 0.6675, 0.0148], ["N", 0.8338, 0.0009, 0.0128], ["N", 0.6655, 0.1646, 0.0145], ["N", 0.8355, 0.4995, 0.0126], ["N", 0.0018, 0.8381, 0.0123], ["N", 0.9996, 0.3317, 0.0112], ["Ga", 0.1634, 0.6669, 0.0552], ["Ga", 0.3327, 0.0008, 0.0541], ["Ga", 0.166, 0.1655, 0.053], ["Ga", 0.3335, 0.4966, 0.0556], ["Ga", 0.503, 0.8358, 0.0556], ["Ga", 0.4995, 0.3325, 0.0541], ["Ga", 0.6673, 0.6667, 0.0548], ["Ga", 0.8352, 0.0014, 0.0534], ["Ga", 0.6679, 0.167, 0.0546], ["Ga", 0.8338, 0.5001, 0.0538], ["Ga", 0.0002, 0.8354, 0.0533], ["Ga", 0.9996, 0.3326, 0.0528], ["N", 0.0, 0.5, 0.0674], ["N", 0.1667, 0.8333, 0.0674], ["N", 0.0, 0.0, 0.0674], ["N", 0.1667, 0.3333, 0.0674], ["N", 0.3333, 0.6667, 0.0674], ["N", 0.3333, 0.1667, 0.0674], ["N", 0.5, 0.5, 0.0674], ["N", 0.6667, 0.8333, 0.0674], ["N", 0.5, 0.0, 0.0674], ["N", 0.6667, 0.3333, 0.0674], ["N", 0.8333, 0.6667, 0.0674], ["N", 0.8333, 0.1667, 0.0674], ["Ga", 0.0, 0.5, 0.1081], ["Ga", 0.1667, 0.8333, 0.1081], ["Ga", 0.0, 0.0, 0.1081], ["Ga", 0.1667, 0.3333, 0.1081], ["Ga", 0.3333, 0.6667, 0.1081], ["Ga", 0.3333, 0.1667, 0.1081], ["Ga", 0.5, 0.5, 0.1081], ["Ga", 0.6667, 0.8333, 0.1081], ["Ga", 0.5, 0.0, 0.1081], ["Ga", 0.6667, 0.3333, 0.1081], ["Ga", 0.8333, 0.6667, 0.1081], ["Ga", 0.8333, 0.1667, 0.1081], ["N", 0.1667, 0.6667, 0.1214], ["N", 0.3333, 1.0, 0.1214], ["N", 0.1667, 0.1667, 0.1214], ["N", 0.3333, 0.5, 0.1214], ["N", 0.5, 0.8333, 0.1214], ["N", 0.5, 0.3333, 0.1214], ["N", 0.6667, 0.6667, 0.1214], ["N", 0.8333, 1.0, 0.1214], ["N", 0.6667, 0.1667, 0.1214], ["N", 0.8333, 0.5, 0.1214], ["N", 0.0, 0.8333, 0.1214], ["N", 1.0, 0.3333, 0.1214], ["Ga", 0.1667, 0.6667, 0.1622], ["Ga", 0.3333, 1.0, 0.1622], ["Ga", 0.1667, 0.1667, 0.1622], ["Ga", 0.3333, 0.5, 0.1622], ["Ga", 0.5, 0.8333, 0.1622], ["Ga", 0.5, 0.3333, 0.1622], ["Ga", 0.6667, 0.6667, 0.1622], ["Ga", 0.8333, 1.0, 0.1622], ["Ga", 0.6667, 0.1667, 0.1622], ["Ga", 0.8333, 0.5, 0.1622], ["Ga", 0.0, 0.8333, 0.1622], ["Ga", 1.0, 0.3333, 0.1622], ["N", 0.0, 0.5, 0.1755], ["N", 0.1667, 0.8333, 0.1755], ["N", 0.0, 0.0, 0.1755], ["N", 0.1667, 0.3333, 0.1755], ["N", 0.3333, 0.6667, 0.1755], ["N", 0.3333, 0.1667, 0.1755], ["N", 0.5, 0.5, 0.1755], ["N", 0.6667, 0.8333, 0.1755], ["N", 0.5, 0.0, 0.1755], ["N", 0.6667, 0.3333, 0.1755], ["N", 0.8333, 0.6667, 0.1755], ["N", 0.8333, 0.1667, 0.1755], ["Ga", 0.0, 0.5, 0.2162], ["Ga", 0.1667, 0.8333, 0.2162], ["Ga", 0.0, 0.0, 0.2162], ["Ga", 0.1667, 0.3333, 0.2162], ["Ga", 0.3333, 0.6667, 0.2162], ["Ga", 0.3333, 0.1667, 0.2162], ["Ga", 0.5, 0.5, 0.2162], ["Ga", 0.6667, 0.8333, 0.2162], ["Ga", 0.5, 0.0, 0.2162], ["Ga", 0.6667, 0.3333, 0.2162], ["Ga", 0.8333, 0.6667, 0.2162], ["Ga", 0.8333, 0.1667, 0.2162], ["N", 0.1667, 0.6667, 0.2295], ["N", 0.3333, 1.0, 0.2295], ["N", 0.1667, 0.1667, 0.2295], ["N", 0.3333, 0.5, 0.2295], ["N", 0.5, 0.8333, 0.2295], ["N", 0.5, 0.3333, 0.2295], ["N", 0.6667, 0.6667, 0.2295], ["N", 0.8333, 1.0, 0.2295], ["N", 0.6667, 0.1667, 0.2295], ["N", 0.8333, 0.5, 0.2295], ["N", 0.0, 0.8333, 0.2295], ["N", 1.0, 0.3333, 0.2295], ["H", 0.3333, 1.0, 0.2508], ["H", 0.1667, 0.1667, 0.2508], ["H", 0.3333, 0.5, 0.2508], ["H", 0.5, 0.8333, 0.2508], ["H", 0.6667, 0.6667, 0.2508], ["H", 0.6667, 0.1667, 0.2508], ["H", 0.8333, 0.5, 0.2508], ["H", 0.0, 0.8333, 0.2508], ["H", 1.0, 0.3333, 0.2508], ["O", 0.5013, 0.9943, 0.9633], ["O", 0.5115, 0.5406, 0.8739], ["O", 0.3285, 0.4115, 0.6749], ["La", 0.7651, 0.278, 0.8309], ["La", 0.2713, 0.5021, 0.8776], ["La", 0.02, 0.3325, 0.9399], ["N", 0.2253, 0.2588, 0.7386], ["N", 0.0234, 0.6248, 0.7417], ["La", 0.5863, 0.8046, 0.7409], ["O", 0.4693, 0.7929, 0.6837], ["N", 0.6502, 0.0214, 0.829], ["O", 0.2108, 0.2669, 0.8499], ["La", 0.2505, 0.7401, 0.7724], ["La", 0.4258, 0.4358, 0.7677], ["N", 0.0459, 0.0747, 0.8098], ["N", 0.7907, 0.0062, 0.7777], ["O", 0.925, 0.3651, 0.7114], ["La", 0.8384, 0.6268, 0.7815], ["Si", 0.2074, 0.1456, 0.8752], ["N", 0.992, 0.019, 0.956], ["O", 0.4689, 0.1962, 0.6802], ["O", 0.1609, 0.5434, 0.9128], ["O", 0.1871, 0.8385, 0.9617], ["N", 0.6685, 0.3945, 0.8036], ["La", 0.5539, 0.4108, 0.6476], ["O", 0.1599, 0.5548, 0.6765], ["N", 0.0404, 0.0258, 0.8839], ["La", 0.1642, 0.0002, 0.9331], ["La", 0.9417, 0.1356, 0.7353], ["La", 0.9714, 0.8265, 0.6486], ["O", 0.9779, 0.0121, 0.6226], ["O", 0.8152, 0.628, 0.6244], ["O", 0.975, 0.9427, 0.7586], ["Si", 0.6793, 0.6708, 0.9508], ["N", 0.2987, 0.0741, 0.8601], ["O", 0.5893, 0.1436, 0.9189], ["La", 0.4968, 0.343, 0.931], ["La", 0.1116, 0.2337, 0.6402], ["La", 0.3569, 0.6121, 0.6502], ["N", 0.3193, 0.2091, 0.6272], ["O", 0.6341, 0.2841, 0.9635], ["O", 0.2453, 0.8344, 0.9052], ["La", 0.5264, 0.7446, 0.8258], ["Si", 0.9346, 0.4461, 0.7417], ["La", 0.815, 0.973, 0.9264], ["N", 0.0116, 0.3695, 0.7613], ["N", 0.2944, 0.6972, 0.8445], ["O", 0.7187, 0.4377, 0.6856], ["O", 0.8152, 0.6688, 0.9629], ["O", 0.6542, 0.1591, 0.7824], ["N", 0.1679, 0.4912, 0.6108], ["O", 0.2089, 0.3747, 0.962], ["Si", 0.9088, 0.9602, 0.7882], ["Si", 0.5928, 0.6915, 0.8911], ["O", 0.0191, 0.667, 0.8492], ["O", 0.8109, 0.3953, 0.9083], ["La", 0.3083, 0.741, 0.9407], ["O", 0.2974, 0.2541, 0.9008], ["N", 0.304, 0.9161, 0.7403], ["O", 0.0689, 0.5317, 0.8076], ["O", 0.948, 0.2618, 0.8169], ["Si", 0.0503, 0.3796, 0.7949], ["Si", 0.6346, 0.142, 0.9524], ["O", 0.8459, 0.8171, 0.8078], ["La", 0.921, 0.4576, 0.6618], ["Si", 0.649, 0.0095, 0.7929], ["Si", 0.1186, 0.6004, 0.8398], ["La", 0.1971, 0.4422, 0.7147], ["O", 0.6836, 0.8184, 0.8688], ["O", 0.5378, 0.5247, 0.9621], ["O", 0.0393, 0.5267, 0.9608], ["O", 0.7339, 0.1808, 0.6665], ["La", 0.8657, 0.0499, 0.8533], ["Si", 0.6401, 0.2983, 0.7735], ["Si", 0.1834, 0.2324, 0.8152], ["O", 0.6697, 0.634, 0.7531], ["O", 0.4606, 0.712, 0.9022], ["N", 0.8152, 0.1583, 0.8897], ["La", 0.4204, 0.9629, 0.8708], ["N", 0.6695, 0.3036, 0.6247], ["N", 0.7646, 0.3982, 0.7497], ["O", 0.6214, 0.2401, 0.8703], ["O", 0.4943, 0.5569, 0.6209], ["O", 0.0425, 0.1665, 0.6849], ["O", 0.3631, 0.5999, 0.7451], ["O", 0.7152, 0.0243, 0.7158], ["O", 0.7817, 0.7917, 0.684], ["La", 0.263, 0.1772, 0.6966], ["O", 0.1666, 0.8298, 0.6234], ["O", 0.98, 0.6676, 0.6803], ["N", 0.696, 0.6882, 0.9164], ["O", 0.1552, 0.855, 0.7973], ["O", 0.3272, 0.2406, 0.8044], ["La", 0.0007, 0.604, 0.8992], ["O", 0.8555, 0.2024, 0.6204], ["La", 0.8078, 0.633, 0.7118], ["La", 0.6413, 0.2154, 0.7093], ["La", 0.2389, 0.0505, 0.7656], ["Si", 0.6991, 0.1713, 0.6326], ["O", 0.3443, 0.1786, 0.9598], ["La", 0.0767, 0.894, 0.8372], ["Si", 0.722, 0.2364, 0.896], ["O", 0.6581, 0.8005, 0.9629], ["O", 0.4926, 0.2491, 0.7574], ["O", 0.1847, 0.9528, 0.6776], ["O", 0.1964, 0.3755, 0.8008], ["O", 0.4944, 0.5327, 0.8131], ["N", 0.5679, 0.0044, 0.6248], ["La", 0.6951, 0.9394, 0.6705], ["La", 0.2086, 0.7813, 0.7008], ["N", 0.7884, 0.1493, 0.9585], ["La", 0.3625, 0.0314, 0.642], ["La", 0.4972, 0.3657, 0.8399], ["N", 0.5094, 0.8531, 0.7828], ["O", 0.05, 0.4675, 0.8616]]}, "structure_after_r2scan": {"lattice_angstrom": [[9.567, 5.524, 0.0], [-9.567, 5.524, 0.0], [0.0, 0.0, 48.047]], "sites_fractional": [["Ga", 0.0189, 0.4992, 0.5841], ["Ga", 0.1689, 0.8374, 0.5853], ["Ga", 0.9976, 0.0032, 0.5843], ["Ga", 0.1706, 0.354, 0.5811], ["Ga", 0.3142, 0.6474, 0.5826], ["Ga", 0.331, 0.1788, 0.589], ["Ga", 0.5017, 0.5092, 0.5846], ["Ga", 0.6643, 0.831, 0.5783], ["Ga", 0.511, 0.0005, 0.5862], ["Ga", 0.6698, 0.3322, 0.5861], ["Ga", 0.8393, 0.6595, 0.5868], ["Ga", 0.8352, 0.1709, 0.5818], ["N", 0.1667, 0.6748, 0.569], ["N", 0.3404, 0.0085, 0.5738], ["N", 0.1643, 0.1748, 0.5719], ["N", 0.342, 0.5033, 0.5672], ["N", 0.4913, 0.8232, 0.5719], ["N", 0.5041, 0.3405, 0.5727], ["N", 0.6755, 0.6688, 0.5713], ["N", 0.8296, 0.0001, 0.5702], ["N", 0.6673, 0.1664, 0.5695], ["N", 0.8426, 0.4967, 0.5721], ["N", 0.9999, 0.8359, 0.5721], ["N", 0.9971, 0.3299, 0.5674], ["Ga", 0.1659, 0.668, 0.5293], ["Ga", 0.3347, 0.0021, 0.5321], ["Ga", 0.1674, 0.1681, 0.5309], ["Ga", 0.3349, 0.5003, 0.5281], ["Ga", 0.4969, 0.8324, 0.53], ["Ga", 0.5002, 0.3336, 0.5316], ["Ga", 0.668, 0.6649, 0.53], ["Ga", 0.8345, 0.0016, 0.5292], ["Ga", 0.6663, 0.1672, 0.5299], ["Ga", 0.8347, 0.4988, 0.5312], ["Ga", 0.9998, 0.8329, 0.531], ["Ga", 0.9994, 0.3333, 0.5283], ["N", 0.0, 0.5, 0.5166], ["N", 0.1667, 0.8333, 0.5166], ["N", 0.0, 0.0, 0.5166], ["N", 0.1667, 0.3333, 0.5166], ["N", 0.3333, 0.6667, 0.5166], ["N", 0.3333, 0.1667, 0.5166], ["N", 0.5, 0.5, 0.5166], ["N", 0.6667, 0.8333, 0.5166], ["N", 0.5, 0.0, 0.5166], ["N", 0.6667, 0.3333, 0.5166], ["N", 0.8333, 0.6667, 0.5166], ["N", 0.8333, 0.1667, 0.5166], ["Ga", 0.0, 0.5, 0.4759], ["Ga", 0.1667, 0.8333, 0.4759], ["Ga", 0.0, 0.0, 0.4759], ["Ga", 0.1667, 0.3333, 0.4759], ["Ga", 0.3333, 0.6667, 0.4759], ["Ga", 0.3333, 0.1667, 0.4759], ["Ga", 0.5, 0.5, 0.4759], ["Ga", 0.6667, 0.8333, 0.4759], ["Ga", 0.5, 0.0, 0.4759], ["Ga", 0.6667, 0.3333, 0.4759], ["Ga", 0.8333, 0.6667, 0.4759], ["Ga", 0.8333, 0.1667, 0.4759], ["N", 0.1667, 0.6667, 0.4625], ["N", 0.3333, 1.0, 0.4625], ["N", 0.1667, 0.1667, 0.4625], ["N", 0.3333, 0.5, 0.4625], ["N", 0.5, 0.8333, 0.4625], ["N", 0.5, 0.3333, 0.4625], ["N", 0.6667, 0.6667, 0.4625], ["N", 0.8333, 1.0, 0.4625], ["N", 0.6667, 0.1667, 0.4625], ["N", 0.8333, 0.5, 0.4625], ["N", 0.0, 0.8333, 0.4625], ["N", 1.0, 0.3333, 0.4625], ["Ga", 0.1667, 0.6667, 0.4218], ["Ga", 0.3333, 1.0, 0.4218], ["Ga", 0.1667, 0.1667, 0.4218], ["Ga", 0.3333, 0.5, 0.4218], ["Ga", 0.5, 0.8333, 0.4218], ["Ga", 0.5, 0.3333, 0.4218], ["Ga", 0.6667, 0.6667, 0.4218], ["Ga", 0.8333, 1.0, 0.4218], ["Ga", 0.6667, 0.1667, 0.4218], ["Ga", 0.8333, 0.5, 0.4218], ["Ga", 0.0, 0.8333, 0.4218], ["Ga", 1.0, 0.3333, 0.4218], ["N", 0.0, 0.5, 0.4085], ["N", 0.1667, 0.8333, 0.4085], ["N", 0.0, 0.0, 0.4085], ["N", 0.1667, 0.3333, 0.4085], ["N", 0.3333, 0.6667, 0.4085], ["N", 0.3333, 0.1667, 0.4085], ["N", 0.5, 0.5, 0.4085], ["N", 0.6667, 0.8333, 0.4085], ["N", 0.5, 0.0, 0.4085], ["N", 0.6667, 0.3333, 0.4085], ["N", 0.8333, 0.6667, 0.4085], ["N", 0.8333, 0.1667, 0.4085], ["Ga", 0.0, 0.5, 0.3677], ["Ga", 0.1667, 0.8333, 0.3677], ["Ga", 0.0, 0.0, 0.3677], ["Ga", 0.1667, 0.3333, 0.3677], ["Ga", 0.3333, 0.6667, 0.3677], ["Ga", 0.3333, 0.1667, 0.3677], ["Ga", 0.5, 0.5, 0.3677], ["Ga", 0.6667, 0.8333, 0.3677], ["Ga", 0.5, 0.0, 0.3677], ["Ga", 0.6667, 0.3333, 0.3677], ["Ga", 0.8333, 0.6667, 0.3677], ["Ga", 0.8333, 0.1667, 0.3677], ["N", 0.1667, 0.6667, 0.3544], ["N", 0.3333, 1.0, 0.3544], ["N", 0.1667, 0.1667, 0.3544], ["N", 0.3333, 0.5, 0.3544], ["N", 0.5, 0.8333, 0.3544], ["N", 0.5, 0.3333, 0.3544], ["N", 0.6667, 0.6667, 0.3544], ["N", 0.8333, 1.0, 0.3544], ["N", 0.6667, 0.1667, 0.3544], ["N", 0.8333, 0.5, 0.3544], ["N", 0.0, 0.8333, 0.3544], ["N", 1.0, 0.3333, 0.3544], ["H", 0.3333, 1.0, 0.3332], ["H", 0.1667, 0.1667, 0.3332], ["H", 0.3333, 0.5, 0.3332], ["H", 0.5, 0.8333, 0.3332], ["H", 0.6667, 0.6667, 0.3332], ["H", 0.6667, 0.1667, 0.3332], ["H", 0.8333, 0.5, 0.3332], ["H", 0.0, 0.8333, 0.3332], ["H", 1.0, 0.3333, 0.3332], ["Ga", 0.9943, 0.4959, 0.9976], ["Ga", 0.1635, 0.832, 0.9976], ["Ga", 0.9985, 0.001, 0.9947], ["Ga", 0.1679, 0.3317, 0.9983], ["Ga", 0.3301, 0.6603, 0.0085], ["Ga", 0.3347, 0.1693, 0.998], ["Ga", 0.5037, 0.4994, 0.0011], ["Ga", 0.6691, 0.8305, 0.0004], ["Ga", 0.496, 0.9981, 0.0033], ["Ga", 0.6654, 0.3297, 0.0021], ["Ga", 0.8354, 0.6662, 0.0004], ["Ga", 0.8276, 0.1596, 0.9982], ["N", 0.1633, 0.6638, 0.0126], ["N", 0.3287, 0.9989, 0.0129], ["N", 0.1666, 0.1655, 0.012], ["N", 0.3359, 0.4966, 0.014], ["N", 0.4997, 0.8297, 0.0135], ["N", 0.4992, 0.3322, 0.0137], ["N", 0.6679, 0.6656, 0.0144], ["N", 0.8326, 0.9975, 0.0127], ["N", 0.6651, 0.163, 0.015], ["N", 0.8322, 0.4982, 0.0134], ["N", 0.0006, 0.8346, 0.0121], ["N", 0.9972, 0.3301, 0.0119], ["Ga", 0.1631, 0.6665, 0.0543], ["Ga", 0.3314, 0.0004, 0.0536], ["Ga", 0.166, 0.1656, 0.0526], ["Ga", 0.3333, 0.4965, 0.055], ["Ga", 0.5024, 0.8348, 0.0551], ["Ga", 0.4992, 0.3322, 0.0541], ["Ga", 0.6674, 0.6667, 0.0544], ["Ga", 0.8349, 0.0008, 0.0532], ["Ga", 0.6681, 0.167, 0.0547], ["Ga", 0.8334, 0.5002, 0.0539], ["Ga", 0.0001, 0.835, 0.0528], ["Ga", 0.9992, 0.3325, 0.0527], ["N", 0.0, 0.5, 0.0674], ["N", 0.1667, 0.8333, 0.0674], ["N", 0.0, 0.0, 0.0674], ["N", 0.1667, 0.3333, 0.0674], ["N", 0.3333, 0.6667, 0.0674], ["N", 0.3333, 0.1667, 0.0674], ["N", 0.5, 0.5, 0.0674], ["N", 0.6667, 0.8333, 0.0674], ["N", 0.5, 0.0, 0.0674], ["N", 0.6667, 0.3333, 0.0674], ["N", 0.8333, 0.6667, 0.0674], ["N", 0.8333, 0.1667, 0.0674], ["Ga", 0.0, 0.5, 0.1081], ["Ga", 0.1667, 0.8333, 0.1081], ["Ga", 0.0, 0.0, 0.1081], ["Ga", 0.1667, 0.3333, 0.1081], ["Ga", 0.3333, 0.6667, 0.1081], ["Ga", 0.3333, 0.1667, 0.1081], ["Ga", 0.5, 0.5, 0.1081], ["Ga", 0.6667, 0.8333, 0.1081], ["Ga", 0.5, 0.0, 0.1081], ["Ga", 0.6667, 0.3333, 0.1081], ["Ga", 0.8333, 0.6667, 0.1081], ["Ga", 0.8333, 0.1667, 0.1081], ["N", 0.1667, 0.6667, 0.1214], ["N", 0.3333, 1.0, 0.1214], ["N", 0.1667, 0.1667, 0.1214], ["N", 0.3333, 0.5, 0.1214], ["N", 0.5, 0.8333, 0.1214], ["N", 0.5, 0.3333, 0.1214], ["N", 0.6667, 0.6667, 0.1214], ["N", 0.8333, 1.0, 0.1214], ["N", 0.6667, 0.1667, 0.1214], ["N", 0.8333, 0.5, 0.1214], ["N", 0.0, 0.8333, 0.1214], ["N", 1.0, 0.3333, 0.1214], ["Ga", 0.1667, 0.6667, 0.1622], ["Ga", 0.3333, 1.0, 0.1622], ["Ga", 0.1667, 0.1667, 0.1622], ["Ga", 0.3333, 0.5, 0.1622], ["Ga", 0.5, 0.8333, 0.1622], ["Ga", 0.5, 0.3333, 0.1622], ["Ga", 0.6667, 0.6667, 0.1622], ["Ga", 0.8333, 1.0, 0.1622], ["Ga", 0.6667, 0.1667, 0.1622], ["Ga", 0.8333, 0.5, 0.1622], ["Ga", 0.0, 0.8333, 0.1622], ["Ga", 1.0, 0.3333, 0.1622], ["N", 0.0, 0.5, 0.1755], ["N", 0.1667, 0.8333, 0.1755], ["N", 0.0, 0.0, 0.1755], ["N", 0.1667, 0.3333, 0.1755], ["N", 0.3333, 0.6667, 0.1755], ["N", 0.3333, 0.1667, 0.1755], ["N", 0.5, 0.5, 0.1755], ["N", 0.6667, 0.8333, 0.1755], ["N", 0.5, 0.0, 0.1755], ["N", 0.6667, 0.3333, 0.1755], ["N", 0.8333, 0.6667, 0.1755], ["N", 0.8333, 0.1667, 0.1755], ["Ga", 0.0, 0.5, 0.2162], ["Ga", 0.1667, 0.8333, 0.2162], ["Ga", 0.0, 0.0, 0.2162], ["Ga", 0.1667, 0.3333, 0.2162], ["Ga", 0.3333, 0.6667, 0.2162], ["Ga", 0.3333, 0.1667, 0.2162], ["Ga", 0.5, 0.5, 0.2162], ["Ga", 0.6667, 0.8333, 0.2162], ["Ga", 0.5, 0.0, 0.2162], ["Ga", 0.6667, 0.3333, 0.2162], ["Ga", 0.8333, 0.6667, 0.2162], ["Ga", 0.8333, 0.1667, 0.2162], ["N", 0.1667, 0.6667, 0.2295], ["N", 0.3333, 1.0, 0.2295], ["N", 0.1667, 0.1667, 0.2295], ["N", 0.3333, 0.5, 0.2295], ["N", 0.5, 0.8333, 0.2295], ["N", 0.5, 0.3333, 0.2295], ["N", 0.6667, 0.6667, 0.2295], ["N", 0.8333, 1.0, 0.2295], ["N", 0.6667, 0.1667, 0.2295], ["N", 0.8333, 0.5, 0.2295], ["N", 0.0, 0.8333, 0.2295], ["N", 1.0, 0.3333, 0.2295], ["H", 0.3333, 1.0, 0.2508], ["H", 0.1667, 0.1667, 0.2508], ["H", 0.3333, 0.5, 0.2508], ["H", 0.5, 0.8333, 0.2508], ["H", 0.6667, 0.6667, 0.2508], ["H", 0.6667, 0.1667, 0.2508], ["H", 0.8333, 0.5, 0.2508], ["H", 0.0, 0.8333, 0.2508], ["H", 1.0, 0.3333, 0.2508], ["O", 0.5045, 0.9974, 0.9647], ["O", 0.5069, 0.5604, 0.8703], ["O", 0.3158, 0.4038, 0.6763], ["La", 0.7697, 0.3096, 0.8338], ["La", 0.261, 0.5084, 0.88], ["La", 0.0077, 0.3335, 0.9371], ["N", 0.1989, 0.246, 0.7409], ["N", 0.0061, 0.6259, 0.7435], ["La", 0.5744, 0.8109, 0.7465], ["O", 0.4336, 0.8058, 0.679], ["N", 0.641, 0.0346, 0.8332], ["O", 0.2002, 0.2712, 0.8516], ["La", 0.2305, 0.7349, 0.7752], ["La", 0.4118, 0.437, 0.7676], ["N", 0.033, 0.0757, 0.8119], ["N", 0.7736, 0.0101, 0.7811], ["O", 0.9082, 0.3619, 0.7137], ["La", 0.8439, 0.6437, 0.7806], ["Si", 0.2045, 0.146, 0.874], ["N", 0.9925, 0.0109, 0.9559], ["O", 0.4544, 0.1871, 0.6822], ["O", 0.1556, 0.5741, 0.9153], ["O", 0.171, 0.8246, 0.9595], ["N", 0.662, 0.405, 0.8055], ["La", 0.5271, 0.3928, 0.6488], ["O", 0.1383, 0.54, 0.6761], ["N", 0.0421, 0.035, 0.8871], ["La", 0.1794, 0.018, 0.9321], ["La", 0.9271, 0.1368, 0.7385], ["La", 0.9672, 0.8318, 0.65], ["O", 0.9705, 0.0108, 0.6221], ["O", 0.8376, 0.6304, 0.6245], ["O", 0.9499, 0.9353, 0.762], ["Si", 0.6755, 0.6613, 0.9504], ["N", 0.2754, 0.0692, 0.854], ["O", 0.5891, 0.1411, 0.9208], ["La", 0.5185, 0.3456, 0.9285], ["La", 0.094, 0.2287, 0.6423], ["La", 0.3384, 0.6041, 0.6508], ["N", 0.3113, 0.1971, 0.6279], ["O", 0.6395, 0.2844, 0.9645], ["O", 0.2824, 0.8878, 0.9057], ["La", 0.5225, 0.7465, 0.8288], ["Si", 0.9197, 0.4475, 0.7436], ["La", 0.8249, 0.9726, 0.9251], ["N", 0.0037, 0.3786, 0.7631], ["N", 0.2816, 0.6893, 0.8472], ["O", 0.7008, 0.4345, 0.6855], ["O", 0.8142, 0.6614, 0.9622], ["O", 0.6409, 0.1659, 0.7855], ["N", 0.1675, 0.493, 0.6105], ["O", 0.189, 0.3733, 0.9617], ["Si", 0.8898, 0.9616, 0.7916], ["Si", 0.5939, 0.6925, 0.8919], ["O", 0.0113, 0.6602, 0.8579], ["O", 0.7898, 0.3979, 0.9103], ["La", 0.3421, 0.7826, 0.9364], ["O", 0.3192, 0.2503, 0.898], ["N", 0.2767, 0.9111, 0.744], ["O", 0.0446, 0.5301, 0.8116], ["O", 0.9239, 0.2576, 0.8166], ["Si", 0.0348, 0.3836, 0.797], ["Si", 0.6398, 0.1431, 0.9535], ["O", 0.8222, 0.8203, 0.8118], ["La", 0.9023, 0.4659, 0.6601], ["Si", 0.6355, 0.0192, 0.7972], ["Si", 0.1035, 0.5929, 0.8447], ["La", 0.1763, 0.436, 0.7155], ["O", 0.6953, 0.8332, 0.8738], ["O", 0.5372, 0.5164, 0.9624], ["O", 0.9804, 0.4991, 0.9599], ["O", 0.7267, 0.1804, 0.6668], ["La", 0.8588, 0.0686, 0.8537], ["Si", 0.6282, 0.3051, 0.7757], ["Si", 0.1693, 0.2354, 0.817], ["O", 0.6515, 0.6397, 0.7525], ["O", 0.4671, 0.7141, 0.9052], ["N", 0.822, 0.172, 0.8935], ["La", 0.4136, 0.9759, 0.8644], ["N", 0.6669, 0.3055, 0.625], ["N", 0.7496, 0.3997, 0.7511], ["O", 0.6122, 0.2397, 0.8726], ["O", 0.4885, 0.5528, 0.6215], ["O", 0.0294, 0.159, 0.6861], ["O", 0.3446, 0.6063, 0.7449], ["O", 0.6961, 0.0183, 0.7178], ["O", 0.7618, 0.7868, 0.682], ["La", 0.2469, 0.1662, 0.6993], ["O", 0.1656, 0.8307, 0.6235], ["O", 0.9646, 0.6687, 0.682], ["N", 0.6849, 0.658, 0.9158], ["O", 0.094, 0.8204, 0.799], ["O", 0.3133, 0.2498, 0.8047], ["La", 0.977, 0.6168, 0.9149], ["O", 0.8546, 0.2077, 0.6205], ["La", 0.7821, 0.63, 0.7114], ["La", 0.6349, 0.2187, 0.7108], ["La", 0.2155, 0.0477, 0.7697], ["Si", 0.6965, 0.1726, 0.6328], ["O", 0.3539, 0.19, 0.9596], ["La", 0.0386, 0.8742, 0.8408], ["Si", 0.7165, 0.2375, 0.8976], ["O", 0.6591, 0.7944, 0.9618], ["O", 0.4784, 0.2525, 0.7599], ["O", 0.1747, 0.9467, 0.679], ["O", 0.1787, 0.3786, 0.8036], ["O", 0.4795, 0.5406, 0.8117], ["N", 0.5682, 0.006, 0.6242], ["La", 0.672, 0.9344, 0.6723], ["La", 0.1914, 0.7744, 0.704], ["N", 0.7913, 0.1459, 0.959], ["La", 0.3592, 0.018, 0.6447], ["La", 0.4846, 0.3757, 0.839], ["N", 0.4925, 0.8601, 0.7882], ["O", 0.0438, 0.4461, 0.8621]]}, "definitions": "The barrier for holes is the channel's valence edge less the insulator's, and that for electrons is the insulator's conduction edge less the channel's. By our own rule, the glass's valence edge passes over one filled level for every 20 anions, which in oxides usually puts it 0.2 to 0.7 eV under the highest, and with nitrogen can put it further. Its conduction edge passes over up to as many empty levels that are spread over fewer than ten atoms.", "run_times": ["r²SCAN and HSE06 on the channel's crystal (4 atoms): 11 s on 16 vCPUs (Intel Xeon).", "melt, quench and vibrations of the glass with PET-MAD, 6 runs (97 atoms): 1,858 to 2,041 s each on 4 vCPUs (AMD EPYC).", "r²SCAN relaxation of the glass in the DFT code, 6 runs (97 atoms): 302 to 927 s each on 16 vCPUs (Intel Xeon).", "levels of the glass in the DFT code, once with HSE06 and twice with dielectric-dependent PBE0, 6 runs (97 atoms): 361 to 512 s each on 16 vCPUs (Intel Xeon).", "melt and quench of the insulator on the channel with PET-MAD, 10 runs (283 atoms): 1,113 to 5,206 s each on 16 vCPUs (AMD EPYC).", "r²SCAN relaxation of the stack in the DFT code, 10 runs (373 atoms): 660 to 1,631 s each on 16 vCPUs (Intel Xeon)."]}